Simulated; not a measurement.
{"formula": "LuBiO3", "space_group": "Pnma", "property": "point defect", "of": {"defect": "O vacancy", "site": ["O", "8d", 0.1828, 0.5635, 0.669]}, "method": {"name": "DD-RSH-CAM supercell at one k-point, with the atoms held where r²SCAN left them after a search in PBEsol, and corrected for its size", "program": "VASP 6.6.1, with our DFT code for the band gap and the permittivities, and pydefect 0.10.1 for the correction", "known_error": "Seven anion vacancies' levels were 0.2 eV from measured ones on average."}, "notes": ["VASP then ran DD-RSH-CAM on seven of the defect's structures and on the perfect cell, with the atoms held. Those are the states that were stable in r²SCAN or might become so, and the hybrid hasn't tested any other charge. The valence-band top is the perfect cell's highest level, moved by r²SCAN's step from its k-point to the true top, and the gap of 4.5 eV is DD-RSH-CAM's by our DFT code. These values leave out spin–orbit coupling, which narrows the ground state's gap by 0.46 eV. DD-RSH-CAM's share of exact exchange falls from 100% at short range to 19% at long range, which is the inverse of the crystal's electronic permittivity, and is half way between at 0.3 Å.", "Only the nearest neighbours are listed, so longer bonds may be left out.", "In our tests on nine oxides of Zn, Cd or main-group metals, DD-RSH-CAM's gap was always wider than the measured one, by 0.7 eV on average. So this gap may be too wide, and levels may lie nearer one edge or both than is given.", "The remaining notes are on the crystal's structure and ground state.", "With spin–orbit coupling a gap in r²SCAN is usually too narrow, so it needn't be nearer the real one than the gap without."], "caution": "Some of these results are doubtful; see the notes after them.", "structure": {"cell": {"a": 6.122, "b": 8.282, "c": 5.683}, "sites": [["Lu", "4a", 0, 0, 0], ["Bi", "4c", 0.0333, 0.25, 0.4878], ["O", "4c", 0.4538, 0.25, 0.639], ["O", "8d", 0.1828, 0.5635, 0.669]], "relaxed_in": "r²SCAN", "starting_structure": "a calculated one from the Open Quantum Materials Database"}, "values": {"host_band_gap_eV": 4.5, "stable_charges": [2, 0], "further_charges_may_be_stable": true, "transition_levels": [{"charges": "+2/0", "above_valence_band_eV": 2.53, "below_conduction_band_eV": 1.97}]}, "ground_state": {"method": "r²SCAN", "program": "our DFT code", "energy_above_hull_meV_per_atom": 36, "magnetic_order": "none"}, "notes_on_the_results": {"notes": ["Charges from +2 to −4 were calculated, in a supercell of 80 atoms whose images lie 11.4 Å apart. There, at one mean-value k-point, away from Γ, VASP relaxed 17 defect structures with PBEsol, and then, with r²SCAN, the best at each charge that the defect held. A relaxation stops, often at its first step in the second functional, once it is predicted to gain under 4 meV more in the first or 8 meV in the second, and that gain is counted. One that runs out of steps may have up to 50 meV left. The size correction (after Kumagai and Oba) uses a static permittivity of 25 to 45 by axis. Of two sites it is on the one that is lowest at a charge of +2, by 0.11 eV in PBEsol. Its other charges were started only there, and on another site its levels may differ.", "The study in r²SCAN has these doubts. A charge more negative than −2 would be unusual for this defect, and isn't counted. Whether a charge more negative than 0 is stable isn't known, since that turns on an energy that this method can't give. The hybrid ran only on its structures, so a level beside a charge of −4 isn't settled here either.", "As the Fermi level rises through the gap, the defect's charge seems to go from +2 to 0, then −4. (+2/0) lies 2.53 eV above the valence-band top and 1.97 eV below the conduction-band bottom. It takes more than one electron at once (negative U), and there the charge +1 lies 0.15 eV higher. (0/−4) isn't settled, and came out 2.90 eV above the valence-band top and 1.59 eV below the conduction-band bottom. It takes more than one electron at once (negative U), and there the charge −1 lies 0.88 eV higher, −2 lies 0.71 eV higher and −3 lies 0.50 eV higher.", "Counting from the valence-band top, the study from r²SCAN's energies, in HSE06's gap of 4.0 eV, has (+2/0) at 2.07 eV; (0/−4) at 2.61 eV. That puts (+2/0) 1.89 eV and (0/−4) 1.35 eV below HSE06's conduction-band bottom. Not all of that study's levels are settled.", "At a charge of +2, its nearest Bi (at first 2.22 Å away) moves about 0.4 Å outwards, and its 2 nearest Lu (at first 2.24 Å away) move about 0.25 Å outwards. At a charge of 0, its nearest Bi (at first 2.22 Å away) moves about 0.35 Å inwards, and its 2 nearest Lu (at first 2.24 Å away) move about 0.2 Å outwards. At a charge of −4, one Bi atom nearby moves 1.0 Å towards the site, and then has 1 O at 2.69 Å, 2 Lu at 3.08 to 3.12 Å and 2 Bi at 3.19 to 3.21 Å.", "At a charge of +2, DD-RSH-CAM leaves a force of 0.8 eV/Å, net of any in the perfect cell, on an atom, so that state might gain up to some tenths of an eV by relaxing.", "At a charge of −4 the defect has more electrons than its kind usually holds. The extra electrons may be trapped on the host's atoms beside it, and no run shows whether they would be lower if trapped far away.", "Another form of this crystal is 5 meV per atom lower, so this one may be unstable to a distortion that this supercell can't hold.", "The remaining notes are on the crystal's structure and ground state.", "Without spin–orbit coupling, a wide gap in r²SCAN of an oxide of Bi is typically within about 10% of the measured edge of absorption."]}, "run_times": {"this_property": ["Our DFT code, r²SCAN DFPT permittivity and Born charges with their ground state (20 atoms, 36 k-points, further k-points of its own for the field's response): 23 s on 16 vCPUs (AMD EPYC).", "Our DFT code, RPA@r²SCAN dielectric matrix at one q-point with its ground state (20 atoms, 2 k-points, 1,202 empty bands, 150 eV screening cutoff): 35 s on 16 vCPUs (AMD EPYC).", "Our DFT code, DD-RSH-CAM single point (20 atoms, 24 k-points): 99 s on 16 vCPUs (AMD EPYC).", "Our DFT code, DD-RSH-CAM's screened stand-in single point with band energies (20 atoms, 24 k-points, bands at 3 k-points): 2.2 min on 16 vCPUs (AMD EPYC).", "Our DFT code, r²SCAN single point (20 atoms, 36 k-points): 10 s on 4 vCPUs (AMD EPYC).", "Our DFT code, HSE06 single point with band energies (20 atoms, 24 k-points, bands at 3 k-points): 95 s on 16 vCPUs (AMD EPYC).", "Our DFT code, r²SCAN single point with band energies (20 atoms, 64 k-points, bands at 4 k-points): 17 s on 4 vCPUs (AMD EPYC).", "Our DFT code, r²SCAN DFPT Γ-point phonons, permittivity and Born charges with their ground state (20 atoms, 36 k-points, further k-points of its own for the field's response): 74 s on 16 vCPUs (AMD EPYC).", "pydefect, finite-size charge corrections, 27 runs: 2 to 3 s each on 4 vCPUs (AMD EPYC), summing to 66 s.", "Its runs, timed or not, include those on the perfect crystal, and the semilocal search for the defect's structures."]}}